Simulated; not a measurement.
{"formula": "Zr6AuAl", "space_group": "P4/mmm", "property": "plasma frequency and Fermi velocity", "method": {"name": "r²SCAN", "program": "The DFT code and BoltzTraP2 26.3.1", "known_error": "In our tests on 28 metals, its plasma frequencies missed the measured ones by 13% in the median and were mostly too high, most of all in the magnets Fe and FeSn, at 1.7 and 2.6 times the measured."}, "notes": ["BoltzTraP2 interpolated the bands from 792 irreducible k-points. The sums over the Fermi surface are at 300 K, without spin–orbit coupling. The plasma frequency is Drude's, unscreened. All electrons are taken to have one mean free path λ, which isn't calculated. Correlations that make electrons heavier are left out."], "structure": {"cell": {"a": 4.357, "c": 8.812}, "sites": [["Zr", "1a", 0, 0, 0], ["Zr", "1b", 0, 0, 0.5], ["Zr", "4i", 0, 0.5, 0.2528], ["Au", "1c", 0.5, 0.5, 0], ["Al", "1d", 0.5, 0.5, 0.5]], "relaxed_in": "r²SCAN", "starting_structure": "a calculated one from the Alexandria database"}, "values": {"plasma_frequency_eV": 3.27, "rms_fermi_velocity_1e5_m_per_s": 3.3, "resistivity_times_mean_free_path_1e-16_ohm_m2": 16.4, "lowest_plasma_frequency_eV": 2.91, "highest_plasma_frequency_eV": 3.44, "resistivity_times_mean_free_path_along_best_axis_1e-16_ohm_m2": 14.9, "resistivity_times_mean_free_path_along_worst_axis_1e-16_ohm_m2": 20.6}, "ground_state": {"method": "r²SCAN", "program": "dft", "energy_above_hull_meV_per_atom": 47, "magnetic_order": "none"}, "notes_on_the_results": {"notes": ["The plasma frequency is 3.44 eV in the ab plane and 2.91 along c, with a root mean square of 3.27. On their own k-mesh, these sums have 0.79 states per eV and atom at the Fermi level.", "The resistivity times λ is 14.9 × 10⁻¹⁶ Ω m² in the ab plane and 20.6 along c, with a harmonic mean of 16.4."]}, "run_times": {"this_property": ["r²SCAN single point with band energies, 2 runs (8 atoms, 294 k-points): 18 s (bands at 56 k-points) and 19 s (bands at 126 k-points) on 4 vCPUs (AMD EPYC).", "r²SCAN single point with band energies, 5 runs (8 atoms, 294 k-points): from 8 s (bands at 312 k-points) to 17 s (bands at 792 k-points) on 16 vCPUs (AMD EPYC), summing to 54 s.", "BoltzTraP2, band interpolation and Boltzmann transport, 4 runs (8 atoms, 8 bands): from 4 s (56 irreducible k-points) to 9 s (792 irreducible k-points) on 4 vCPUs (AMD EPYC), summing to 22 s.", "Together these used 18 vCPU-minutes."]}}